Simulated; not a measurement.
{"formula": "SrAgF4", "space_group": "I4/mcm", "property": "Raman spectrum", "method": {"name": "harmonic modes at Γ, from force constants by displacements in r²SCAN, and Raman tensors by perturbation theory in PBEsol, with Placzek's formula for a powder's areas at 532 nm and 300 K, off resonance", "program": "The DFT code, with our own scripts for the modes, their symmetries and their areas", "known_error": "In our tests on 11 magnets with a gap, ten of them with a U, half of 62 measured Raman lines were met within 1.2%, and nine in ten within 3.8%."}, "notes": ["Strongest means of largest area. Widths aren't calculated, and a narrow line may stand taller.", "At third order the DFT code takes a magnet only in a GGA without a U, whose gap is usually far too narrow, and the response may then be several times too large. So the lines' areas, the permittivity and any longitudinal frequency are unsettled, and nothing that rests on them counts as a value.", "Only a few kinds of bond are examined in naming a mode's motion, so it may also stretch others.", "Scattering by magnons is left out.", "The remaining notes are on the crystal's structure and ground state.", "r²SCAN can choose the wrong magnetic order, or give one to a crystal that really has none."], "caution": "Some of these results are doubtful; see the notes after them.", "values": {"lines_allowed_by_symmetry": 9, "strongest_line_cm-1": null, "strongest_line_percent_of_area": null, "strongest_line_efficiency_1e-9_per_cm_per_sr": null, "total_efficiency_1e-9_per_cm_per_sr": null, "lines": [{"frequency_cm-1": 88, "symmetry": "Eg", "area_percent_of_strongest": null, "kinetic_energy_and_motion": "F 93%; turns AgF₄ groups"}, {"frequency_cm-1": 177, "symmetry": "Eg", "area_percent_of_strongest": null, "kinetic_energy_and_motion": "Sr 92%"}, {"frequency_cm-1": 181, "symmetry": "A1g", "area_percent_of_strongest": null, "kinetic_energy_and_motion": "F 100%; bends AgF₄ groups"}, {"frequency_cm-1": 187, "symmetry": "B2g", "area_percent_of_strongest": null, "kinetic_energy_and_motion": "F 100%; bends AgF₄ groups"}, {"frequency_cm-1": 201, "symmetry": "B1g", "area_percent_of_strongest": null, "kinetic_energy_and_motion": "F 100%; turns AgF₄ groups"}, {"frequency_cm-1": 235, "symmetry": "Eg", "area_percent_of_strongest": null, "kinetic_energy_and_motion": "F 99%; turns AgF₄ groups"}, {"frequency_cm-1": 341, "symmetry": "Eg", "area_percent_of_strongest": null, "kinetic_energy_and_motion": "F 100%; stretches Ag–F antisymmetrically"}, {"frequency_cm-1": 439, "symmetry": "A1g", "area_percent_of_strongest": null, "kinetic_energy_and_motion": "F 100%; stretches Ag–F symmetrically"}, {"frequency_cm-1": 443, "symmetry": "B2g", "area_percent_of_strongest": null, "kinetic_energy_and_motion": "F 100%; stretches Ag–F symmetrically"}], "optical_modes_by_where_symmetry_allows_them": {"Raman": "2A1g + B1g + 2B2g + 4Eg", "infrared": "3A2u + 5Eu", "neither Raman nor infrared": "A1u + 2A2g + 3B1u + B2u"}, "mean_electronic_permittivity_in_PBEsol": null}, "structure": {"cell": {"a": 5.756, "c": 11.136}, "sites": [["Ag", "4d", 0, 0.5, 0], ["Sr", "4a", 0, 0, 0.25], ["F", "16l", 0.1873, 0.6873, 0.129]], "relaxed_in": "r²SCAN", "starting_structure": "a calculated one, made by putting other elements into a structure from the Materials Project or the Crystallography Open Database and relaxing it with the learned potential PET-OMat"}, "ground_state": {"method": "r²SCAN", "program": "dft", "energy_above_hull_meV_per_atom": 0, "magnetic_order": "antiferromagnetic"}, "notes_on_the_results": {"notes": ["By the unsettled areas, the line of largest area, at 88 cm⁻¹ and of symmetry Eg, has an efficiency of 8554 × 10⁻⁹ per cm and steradian, and 46% of the area of all the lines. Together, they have 18532 × 10⁻⁹ per cm and steradian.", "With a least direct gap of only 0.77 eV in PBEsol, the Raman strengths are rough, and in our test a gap of 1.2 eV gave ZnO the wrong strongest line. They grow fast as a gap narrows, so any error in the gap shows in them, and a laser of 2.33 eV that is near the real gap, or above it, gives other strengths, by resonance.", "A separate calculation of its harmonic spectrum, by frozen waves, found no imaginary mode at its own wavevectors.", "The remaining notes are on the crystal's structure and ground state.", "Without a U, the gap in r²SCAN of a compound with moments on an open d shell can be several times too narrow."]}, "run_times": {"this_property": ["r²SCAN finite-difference Γ-point phonons with their ground state (24 atoms, 64 k-points, spin-polarised): 2.2 min on 16 vCPUs (Intel Xeon).", "PBEsol single point, 2 runs (24 atoms, spin-polarised): 7 s (32 k-points) and 12 s (100 k-points) on 4 vCPUs (AMD EPYC).", "PBEsol DFPT Raman tensors and χ⁽²⁾ with their ground state (24 atoms, 32 k-points, 144-point k-mesh for the field's response in a reduced basis, spin-polarised): 32 min on 16 vCPUs (Intel Xeon).", "PBEsol single point with band energies, 2 runs (24 atoms, 100 k-points, spin-polarised): 8 s (bands at 19 k-points) and 41 s (bands at 59 k-points) on 16 vCPUs.", "Together these used 9.3 vCPU-hours."]}}